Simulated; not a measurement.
{"formula": "Zr3Co2Al5", "space_group": "P4/mbm", "property": "altermagnetism and spin splitting", "method": {"name": "r²SCAN", "program": "The DFT code and BoltzTraP2 26.3.1", "known_error": "Its classing of a given order agreed with a second analysis for all 137 antiferromagnets in our tests, and r²SCAN overstated the largest splitting by 40% in the one metal that we set against photoemission (Yang et al., arXiv:2405.12575)."}, "notes": ["The remaining notes are on the crystal's structure and ground state.", "r²SCAN puts the magnetic metals Cr, Fe and Co too low in energy beside many of their compounds, so one that has been made can seem unstable, most of all where that element is among its competing phases."], "caution": "The crystal's structure or ground state is in some doubt; see the notes after the results.", "structure": {"cell": {"a": 8.964, "c": 4.02}, "sites": [["Zr", "2a", 0, 0, 0], ["Zr", "4g", 0.1751, 0.6751, 0], ["Co", "4g", 0.3789, 0.8789, 0], ["Al", "2c", 0, 0.5, 0.5], ["Al", "8j", 0.0673, 0.2176, 0.5]], "relaxed_in": "r²SCAN", "starting_structure": "a guess, made by putting other elements into another crystal's structure, and relaxing or resizing it with learned potentials"}, "values": {"is_altermagnet": true, "largest_spin_moment_within_a_sphere_μB": 0.25, "wave_type": "d", "mean_splitting_in_the_top_1_eV_of_filled_states_eV": 0.023, "mean_splitting_in_the_bottom_1_eV_of_empty_states_eV": 0.022, "largest_splitting_in_those_filled_states_eV": 0.168, "largest_spin_polarisation_of_a_current_percent": null, "is_clearly_below_other_sorts_of_order": false, "best_other_order_less_best_altermagnet_meV_per_magnetic_atom": 1.1}, "ground_state": {"method": "r²SCAN", "program": "dft", "energy_above_hull_meV_per_atom": 10, "magnetic_order": "antiferromagnetic", "kind_of_order_is_decided_in_this_method": false}, "notes_on_the_results": {"notes": ["In the calculated order, spins are parallel out to 4.02 Å, and opposed in all of the Co–Co pairs at 5.04 Å and in none at 5.06 Å. The real crystal's pattern can be another.", "It is an altermagnet, of d-wave type. No translation or inversion takes one spin's atoms to the other's, but a fourfold rotation does. So the two spins' bands are split, with a sign that changes across two surfaces through Γ. Of the orders that were searched, the best that isn't an altermagnet lies within 4 meV per Co of it, which is too close to rank. An order that alternates from cell to cell is no altermagnet. For each of the 5 distinct ways to double the cell, the one that is most like this order was also run, with no atom moved from this order's own relaxed structure. The lowest of those, which alternates across the (110) planes, lies within 4 meV per Co of it, which is too close to rank. Of the others, 1 couldn't be compared, since it turned into an altermagnet as the electrons converged. The energy that is given for the best other order counts the lowest of the doubled cells too.", "The splittings leave out spin–orbit coupling, and are between each band and the same band of the other spin at its k-point. A mean splitting is over a mesh of 251 k-points that is skewed to keep off the planes where symmetry allows no splitting. The largest splitting found in the top 1 eV of the filled states is 0.17 eV, between −0.09 and +0.08 eV from the Fermi level, at a point near k = (0.33, 0.33, 0.44). Bands are paired in order of energy, which understates a splitting where they cross. By BoltzTraP2, at 300 K and with one relaxation time for both spins, a current is polarised by 3% at most, which is less than the k-mesh resolves. Here k is in the reciprocal axes of the conventional cell.", "The remaining notes are on the crystal's structure and ground state.", "The magnetic order is undecided, since the lowest states are too close to rank with confidence. DFT often gives a metal weak moments that the real one lacks, so this one's may not be real."]}, "run_times": {"this_property": ["r²SCAN single point with band energies (20 atoms, 256 k-points, bands at 125 k-points, spin-polarised): 44 s on 16 vCPUs (AMD EPYC).", "BoltzTraP2, band interpolation and Boltzmann transport for one spin (20 atoms, 10 bands, 125 irreducible k-points): 2 s on 16 vCPUs (AMD EPYC).", "r²SCAN single point, 9 runs (spin-polarised): from 19 s (20 atoms, 192 k-points) to 4.4 min (40 atoms, 96 k-points) on 16 vCPUs (AMD EPYC), summing to 19 min.", "Together these used 5.3 vCPU-hours."]}}